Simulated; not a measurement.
{"formula": "Ti7In5", "space_group": "C2/m", "property": "magnetic ground state among collinear orders", "method": {"name": "r²SCAN", "program": "dft", "known_error": "On metals with no moment on V to Ni or in an f shell in our tests, it told rightly whether a magnet has a net moment or is an antiferromagnet in 4 of 7, gave moments to 7 of 18 that have no magnetic order, and made weak magnets' moments several times too large. Its competing phases and elements may have used any of our builds. Put on one zero, their energies agreed within 0.13 meV per atom in nine of ten, but about one magnetic run in fifty ended in another state."}, "notes": ["The moments are spins alone, and a site's is that within a sphere whose radius is about 0.4 of its atom's shortest bond.", "A label such as Ti1 counts that element's sites, in the structure's order.", "r²SCAN can give a metal moments that are too large, or that the real one lacks, and can choose the wrong order."], "caution": "Some of these results are doubtful; see the notes after them.", "structure": {"cell": {"a": 13.224, "b": 4.041, "c": 9.744, "beta": 117.65}, "sites": [["Ti", "2a", 0, 0, 0], ["Ti", "4i", 0.0807, 0, 0.7389], ["Ti", "4i", 0.1592, 0, 0.4829], ["Ti", "4i", 0.4147, 0, 0.7509], ["In", "2d", 0, 0.5, 0.5], ["In", "4i", 0.2494, 0, 0.264], ["In", "4i", 0.3417, 0, 0.0093]], "relaxed_in": "r²SCAN", "starting_structure": "a calculated one from the Alexandria database"}, "values": {"magnetic_order": "antiferromagnetic", "kind_of_order_is_decided_in_this_method": false, "net_moment_μB_per_formula_unit": 0.0, "site_moments_μB": {"Ti1": [0.98, -0.98], "Ti2": [0.99, -0.99], "Ti3": [0.65, -0.65], "Ti4": [0.6, -0.6]}, "list_of_orders": [{"order": "the ground state's order (spins opposed in all of the Ti2–Ti3 pairs at 2.87 Å, none of the Ti3–Ti4 pairs at 2.90 Å, all of the Ti1–Ti4 pairs at 2.95 Å and all of the Ti2–Ti4 pairs at 3.03 Å)", "energy_meV_per_magnetic_atom": -6.1}, {"order": "spins opposed in all of the Ti2–Ti3 pairs at 2.87 Å, half of the Ti3–Ti4 pairs at 2.90 Å, half of the Ti1–Ti4 pairs at 2.95 Å and half of the Ti2–Ti4 pairs at 3.03 Å", "energy_meV_per_magnetic_atom": -4.1}, {"order": "spins opposed in none of the Ti2–Ti3 pairs at 2.87 Å, all of the Ti3–Ti4 pairs at 2.90 Å, none of the Ti1–Ti4 pairs at 2.95 Å and all of the Ti2–Ti4 pairs at 3.03 Å", "energy_meV_per_magnetic_atom": -4.1}, {"order": "spins opposed in none of the Ti2–Ti3 pairs at 2.87 Å, all of the Ti3–Ti4 pairs at 2.90 Å, all of the Ti1–Ti4 pairs at 2.95 Å and all of the Ti2–Ti4 pairs at 3.03 Å", "energy_meV_per_magnetic_atom": 0}]}, "ground_state": {"method": "r²SCAN", "program": "dft", "energy_above_hull_meV_per_atom": 97}, "notes_on_the_results": {"notes": ["By their coarse meshes of k-points, the list's energies can be several meV off.", "The magnetic order is undecided, since the lowest states are too close to rank with confidence. One of them has a net moment of 0.6 μB per formula unit, and the values are for another. Spins are parallel out to 2.86 Å, and opposed in all of the Ti2–Ti3 pairs at 2.89 Å and in all of the Ti1–Ti4 pairs at 2.95 Å.", "This is the lowest state found from 53 collinear starts. The list's distances and energies, per Ti, are from rougher runs with fewer k-points, on the structure relaxed from parallel spins. With the two compared states relaxed and with the full k-points, this state lies 8.8 meV per Ti below the state that parallel spins led to. Some spins of a parallel start turned over by themselves, so there is no relaxed parallel state to compare with. One of the rougher runs did end with its spins parallel (0.4 to 1.0 μB on only 5/7 of the Ti), at +12.9 on the list's scale. The list leaves out further states, from −3.4 up."]}}